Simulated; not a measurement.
{"formula": "TiTaInC", "space_group": "P-3m1", "property": "relaxed structure and formation energy", "method": {"name": "r²SCAN", "program": "dft", "known_error": "On alloys and other crystals with few anions or none in our tests, it missed measured formation enthalpies by 0.05 eV per atom and volumes by 1.5% on average. Its competing phases and elements may have used any of our builds. Put on one zero, their energies agreed within 0.13 meV per atom in nine of ten, but about one magnetic run in fifty ended in another state."}, "notes": ["The values with spin–orbit coupling rest on a further run, with no atom moved. All the others leave it out.", "The hull is built from a list of measured and predicted phases of these elements, in the same method. Most of those were relaxed by a learned potential and then loosely by DFT, which in a few left the potential's cell as it was.", "In our tests the cohesive energies of 22 transition metals missed by 0.4 eV per atom on average, and a compound carries its elements' errors in proportion.", "The states at the Fermi level are averaged over about 0.1 eV.", "A label such as C1 counts that element's sites, in the structure's order.", "The formation energy is relative to ω-Ti (lower in r²SCAN than its usual form), bcc Ta, tetragonal In and graphite.", "Our list of phases has no other structure of this formula, so none was compared."], "structure": {"cell": {"a": 3.139, "c": 14.304}, "sites": [["Ti", "2d", "1/3", "2/3", 0.0776], ["Ta", "2d", "1/3", "2/3", 0.4155], ["In", "2d", "1/3", "2/3", 0.7551], ["C", "1a", 0, 0, 0], ["C", "1b", 0, 0, 0.5]], "relaxed_in": "r²SCAN", "before_relaxation": {"source": "a guess, made by putting other elements into a structure that a learned potential had relaxed, and scaling its cell", "space_group": "P-3m1", "cell": {"a": 3.175, "c": 14.199}, "sites": [["Ti", "2d", "1/3", "2/3", 0.0811], ["Ta", "2d", "1/3", "2/3", 0.4264], ["In", "2d", "1/3", "2/3", 0.7424], ["C", "1a", 0, 0, 0], ["C", "1b", 0, 0, 0.5]]}}, "values": {"formation_energy_eV_per_atom": -0.643, "energy_above_hull_meV_per_atom": 24, "cohesive_energy_eV_per_atom": 6.31, "band_gap_eV": 0.0, "states_at_fermi_level_per_eV_per_atom": 0.31, "unenhanced_sommerfeld_coefficient_mJ_per_K2_per_mol_of_atoms": 0.72, "density_g_per_cm3": 9.68, "volume_Å3_per_atom": 15.26, "magnetic_order": "none", "formation_energy_with_spin_orbit_eV_per_atom": -0.648, "band_gap_with_spin_orbit_eV": 0.0, "states_at_fermi_level_with_spin_orbit_per_eV_per_atom": 0.33, "dimensions_of_bonding": 3, "is_polar": false, "nearest_neighbours_Å": {"Ti–C": 2.12, "Ta–C": 2.18, "Ti–In": 3.0}, "neighbours": {"Ti": "3 C at 2.12 Å, 9 Ti (3 at 2.86 and 6 at 3.14 Å) and 3 In at 3.00 Å", "Ta": "3 C at 2.18 Å, 9 Ta (3 at 3.02 and 6 at 3.14 Å) and 3 In at 3.04 Å", "In": "3 Ti at 3.00 Å, 3 Ta at 3.04 Å and 6 In at 3.14 Å [anticuboctahedron]", "C1": "6 Ti at 2.12 Å [CTi₆ octahedron, angles 85 to 95°]", "C2": "6 Ta at 2.18 Å [CTa₆ octahedron]"}, "lowest_mixture_of_other_formulas": [{"formula": "Ti4Ta2In3C3", "space_group": "C2/c", "share_of_atoms": 0.75, "formation_energy_eV_per_atom": -0.715, "structure_is_from": "OQMD"}, {"formula": "Ta2C", "space_group": "P-3m1", "share_of_atoms": 0.188, "formation_energy_eV_per_atom": -0.698, "structure_is_from": "the Materials Project"}, {"formula": "In", "share_of_atoms": 0.062}], "energy_above_that_mixture_meV_per_atom": 24}, "notes_on_the_results": {"notes": ["DFT reaches this structure both by itself and after a learned potential has taken the relaxation's first steps. No distortion of lower symmetry was looked for, except any that an order of spins or orbitals brings, so the crystal may be unstable against one.", "Through its 3 C, Ti shares edges with 3 Ti, and corners with 9 Ti (Ti–C–Ti 95 to 180°). Through its 3 C, Ta shares edges with 3 Ta, and corners with 9 Ta (Ta–C–Ta 92 to 180°). That count leaves out In.", "No lower state came from starting with parallel or opposed spins."]}, "run_times": {"relaxation_and_ground_state": ["The learned potential PET-MAD, first guess at the structure, which DFT may not use (8 atoms): 9 s on 4 vCPUs (Intel Xeon).", "r²SCAN single point, 9 runs: from 7 s (8 atoms, 288 k-points, light settings) to 29 s (16 atoms, 144 k-points, spin-polarised, light settings) on 4 vCPUs (Intel Xeon), summing to 2.3 min.", "r²SCAN single point, 2 runs (16 atoms, 144 k-points, spin-polarised, light settings): 18 to 22 s each on 16 vCPUs (Intel Xeon).", "r²SCAN relaxation (8 atoms, 432 k-points, 6 steps): 9 s on 16 vCPUs (Intel Xeon).", "r²SCAN relaxation (8 atoms, 144 k-points, 6 steps): 13 s on 4 vCPUs (Intel Xeon).", "r²SCAN single point with band energies (8 atoms, 441 k-points, bands at 192 k-points): 11 s on 16 vCPUs (Intel Xeon).", "r²SCAN single point with density of states (8 atoms, 162 k-points, 1,296-point k-mesh for the density of states): 15 s on 4 vCPUs (Intel Xeon).", "r²SCAN+SOC single point with density of states (8 atoms, 162 k-points, 1,296-point k-mesh for the density of states): 24 s on 16 vCPUs (Intel Xeon).", "Together these used 34 vCPU-minutes."]}}